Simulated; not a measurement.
{"formula": "Sc3Pd7Si4", "space_group": "C2/m", "property": "Bader charges", "method": {"name": "r²SCAN, with Bader's analysis of the density", "program": "our DFT code", "known_error": "In our tests on over 100 crystals, our DFT code's and VASP's mean charges of an element differed by 0.01 e in the median, and by about 0.3 e at most, in perchlorates, where our DFT code's match a calculation with all the electrons."}, "notes": ["Sites are numbered by element in the order of the structure's list, and are given only where an element's atoms differ by 0.05 e or more.", "A Bader charge is not an oxidation state: in a salt it's usually smaller, and in an alloy it also counts how the atoms share the space.", "Our own script averages the atoms' charges, and gives any maximum of the density on a bond between two like atoms of a non-metal or metalloid to those atoms.", "Electrons between the atoms, as in an electride, count as an atom's unless the density has a maximum there."], "structure": {"cell": {"a": 15.022, "b": 3.91, "c": 9.134, "beta": 124.41}, "sites": [["Sc", "2a", 0, 0, 0], ["Sc", "4i", 0.3258, 0, 0.3285], ["Pd", "2c", 0, 0, 0.5], ["Pd", "4i", 0.1699, 0, 0.4242], ["Pd", "4i", 0.3063, 0, 0.9649], ["Pd", "4i", 0.4909, 0, 0.7227], ["Si", "4i", 0.1102, 0, 0.8261], ["Si", "4i", 0.3336, 0, 0.7337]], "relaxed_in": "r²SCAN", "starting_structure": "a calculated one from the Alexandria database"}, "values": {"mean_charges_e": {"Sc": 1.66, "Pd": -0.83, "Si": 0.21}, "charges_of_unlike_sites_e": {"Pd1": -0.79, "Pd2": -0.81, "Pd3": -0.92, "Pd4": -0.78}, "mean_basin_volumes_Å3": {"Sc": 11.0, "Pd": 18.7, "Si": 14.3}}, "ground_state": {"method": "r²SCAN", "program": "our DFT code", "energy_above_hull_meV_per_atom": 17, "magnetic_order": "none"}, "run_times": {"this_property": ["Our DFT code, r²SCAN single point with Bader charges (14 atoms, 432 k-points): 24 s on 16 vCPUs (AMD EPYC)."]}}